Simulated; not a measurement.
{"material": "amorphous SiO₂/largely crystalline HfO₂ with an oxide layer of 75% Sr and 25% Ga", "family": "dipole layers between amorphous silica and largely crystalline hafnia", "design": {"dopant": "Sr", "codopant": "Ga", "share": 25}, "added_cations_1e14_per_cm2": {"Ga": 1.81, "Sr": 5.44}, "method": "Learned potentials made this structure. NEP89 quenched the two films, and PET-MAD relaxed them, and then, with every mass set to 25 u, melted the middle of the stack at 5000 K, held it at 3200 K for 4.5 ps, cooled it to 1400 K in 9 ps and then to 100 K, and relaxed it. r²SCAN at 500 eV (PAW, Γ point, dipole correction) then relaxed it for up to 12 steps, towards 0.12 eV/Å. Atoms tagged 0 stayed where the potentials put them, and those tagged 2 moved as one body. The undoped stacks' and crystalline oxides' values were calculated beforehand in the DFT code, with the same PAW files. A threshold shift is the vacuum step of a blank, which is the same stack with a layer of HfO₂, less this stack's.", "check_against_measurements": "This method missed its check: for six elements, differences between mean shifts were 0.32 V off, where 0.25 was allowed and predicting no change gives 0.44. That supports a large change's direction, and not its size. The other quantities are unchecked. No measured shift was compared for Ga. Measured with Sr alone, in other stacks: the most negative of five caps of unknown dose (Kirsch et al., Applied Physics Letters, 2008), whose shifts were 0.25 to 0.6 V in size (Sivasubramani et al., VLSI Symposium 2007).", "limits": "There is no silicon channel, gate metal or fixed charge, and the layer was put at the interface by hand. The potentials have no explicit long-range electrostatics. PET-MAD's energies favour large dipoles more than r²SCAN's do, so it probably exaggerates differences between layers. The slab's free faces can set its gap. The melt's height is fixed by an assumed volume for each oxide, which the added thickness mostly repeats.", "note": "This is one small glass. Its step scatters from glass to glass by 0.6 to 1.2 V, depending on the layer, so only the mean of many is a prediction. A state's shares are as the DFT code divides it among the atoms, and another division would give other shares.", "zero_of_the_shifts": "The blank only adds HfO₂ to HfO₂, which should shift nothing, yet its vacuum step lies 0.26 ± 0.05 V from that of the stack with no layer, for an unknown cause. So the zero of these shifts is unsure by about that much, and those from the blank were mostly more negative than the measured ones.", "threshold_shift_of_all_cells_V": {"mean": -0.777, "standard_error": 0.074, "cells": 128, "mean_from_the_stack_with_no_layer": -0.512}, "r2SCAN": {"vacuum_step_hafnia_less_silica_eV": -0.251, "slab_gap_eV": 4.021, "highest_filled_state_shares": {"O": 0.94, "Si": 0.0, "Hf": 0.05, "Sr": 0.01, "Ga": 0.0}, "lowest_empty_state_shares": {"O": 0.66, "Si": 0.16, "Hf": 0.04, "Sr": 0.08, "Ga": 0.06}, "threshold_shift_V": -0.633, "largest_force_left_eV_per_angstrom": 0.1, "dopants": {"Ga": {"effective_coordination_number": 3.93, "oxygen_bond_angstrom": 1.844, "share_of_its_oxygens_on_Si": 0.43, "share_of_its_oxygens_on_Hf": 0.43}, "Sr": {"effective_coordination_number": 5.48, "oxygen_bond_angstrom": 2.528, "share_of_its_oxygens_on_Si": 0.4, "share_of_its_oxygens_on_Hf": 0.64}}, "Si_O_Si_bridges": 44, "oxygens_on_one_Si": 8, "O_O_bonds": 0}, "structure_from_the_learned_potentials": {"cell_angstrom": [10.5, 10.5, 29.0], "elements": "O Si O O O O Si O O O Si O O Si O O Si Si Si O O Si O O O Si Si O Si O O O Si O O Si Si O O Si O Si O Si O O O O Si Si O O Si O O Si O O Si O O O O O O O Si O O O Si O O O Hf O O O O O Hf O O Hf O O Hf O O O Hf O O O Hf O O O Hf O Hf O O O O O O O O O O O Hf O O Hf Hf Hf O O Hf O O Hf Hf Hf Hf Hf Hf Hf O O O Hf Hf Hf O O O O O O Hf O Sr Ga Sr O O Ga O Sr Sr O O O O Sr O O Sr", "tags": "01001000101100110111010010110011010010011000100000010010000101110110111111221222111211221221211221211122211212222211212222212122211111112111121211111111111111111", "positions_angstrom": [[7.891, 5.193, 6.414], [9.274, 1.763, 10.402], [6.822, 0.282, 8.144], [1.609, 0.13, 8.095], [9.507, 0.599, 11.476], [0.536, 1.276, 5.973], [8.693, 3.921, 7.078], [8.406, 7.182, 8.116], [3.144, 9.906, 11.982], [0.491, 7.145, 8.008], [9.994, 4.465, 9.864], [7.752, 1.776, 9.955], [2.058, 3.404, 5.464], [9.74, 7.282, 9.054], [9.815, 6.049, 10.138], [6.951, 8.748, 9.985], [4.563, 2.6, 8.353], [1.813, 10.166, 12.992], [3.389, 5.268, 12.177], [6.83, 4.386, 14.684], [5.439, 8.671, 7.848], [9.721, 9.414, 11.496], [3.94, 5.146, 5.326], [1.858, 6.798, 5.735], [3.798, 2.976, 9.74], [4.308, 0.776, 6.024], [5.291, 4.816, 14.406], [2.762, 6.282, 13.222], [6.03, 9.64, 8.998], [7.02, 7.79, 5.941], [5.016, 8.222, 11.593], [4.82, 10.24, 9.921], [7.302, 1.797, 8.41], [9.773, 8.633, 10.029], [4.41, 7.724, 5.58], [0.564, 7.515, 6.412], [6.243, 7.469, 10.743], [9.622, 7.086, 5.784], [4.414, 2.258, 5.276], [2.365, 3.317, 10.464], [0.682, 9.341, 12.164], [1.221, 1.483, 8.897], [6.127, 2.892, 8.451], [3.434, 6.524, 6.062], [4.878, 4.88, 12.807], [3.928, 3.719, 7.398], [5.436, 10.142, 5.667], [4.317, 1.161, 7.616], [8.194, 6.815, 6.535], [3.628, 3.622, 5.81], [8.135, 2.38, 7.126], [2.181, 9.449, 14.392], [0.884, 2.815, 6.394], [3.536, 6.479, 7.672], [10.1, 1.447, 9.06], [1.424, 10.497, 6.473], [8.848, 4.271, 8.639], [2.868, 0.084, 5.736], [5.616, 8.594, 6.231], [1.111, 4.228, 9.827], [0.703, 9.109, 6.154], [7.14, 6.67, 11.767], [2.589, 3.821, 11.981], [3.22, 8.157, 9.738], [10.112, 3.799, 6.305], [1.761, 1.769, 10.381], [3.856, 6.688, 9.294], [1.507, 2.741, 7.91], [5.477, 6.632, 9.571], [8.582, 8.961, 12.511], [3.93, 9.183, 10.783], [3.359, 5.694, 10.528], [1.547, 6.538, 18.054], [5.896, 8.671, 18.742], [10.082, 0.573, 22.195], [8.334, 9.957, 21.908], [1.276, 4.193, 17.149], [6.582, 9.635, 23.72], [8.333, 7.234, 21.716], [8.33, 1.984, 21.709], [8.132, 2.309, 19.656], [3.32, 3.581, 19.072], [4.566, 8.922, 16.368], [4.831, 8.488, 23.297], [0.493, 2.973, 19.297], [6.032, 1.028, 15.019], [1.331, 8.489, 23.301], [1.33, 4.711, 21.911], [6.702, 8.343, 14.444], [4.831, 9.958, 21.905], [8.331, 3.235, 23.295], [6.362, 3.18, 19.418], [8.332, 4.709, 21.908], [0.268, 1.305, 17.266], [7.665, 9.803, 18.772], [3.082, 1.942, 23.664], [3.086, 7.194, 23.673], [9.791, 0.723, 20.056], [6.581, 5.822, 22.199], [3.316, 8.48, 19.367], [6.063, 7.577, 16.562], [4.834, 6.397, 17.698], [4.829, 4.71, 21.909], [6.578, 7.194, 23.668], [6.58, 1.943, 23.662], [8.71, 4.041, 18.544], [5.153, 6.322, 15.094], [4.828, 7.235, 21.713], [2.485, 0.2, 17.22], [4.829, 1.984, 21.708], [10.078, 1.941, 23.667], [1.331, 9.959, 21.908], [3.081, 0.573, 22.193], [1.328, 7.237, 21.718], [3.0, 6.018, 20.123], [10.128, 3.138, 17.326], [8.333, 8.487, 23.299], [8.403, 6.176, 19.08], [3.08, 9.635, 23.721], [1.328, 1.986, 21.711], [4.83, 3.235, 23.294], [10.083, 9.634, 23.724], [10.079, 7.192, 23.677], [1.416, 7.711, 19.589], [10.081, 5.825, 22.202], [1.635, 4.632, 19.129], [1.33, 3.237, 23.297], [6.583, 0.572, 22.193], [3.08, 5.825, 22.201], [7.403, 10.187, 15.011], [8.112, 1.275, 17.964], [7.733, 6.218, 17.041], [4.973, 1.208, 17.922], [4.797, 7.025, 19.551], [4.026, 9.933, 18.065], [4.624, 2.254, 19.61], [6.58, 4.383, 23.722], [10.311, 5.945, 19.976], [7.445, 9.303, 16.797], [3.086, 0.741, 19.925], [6.75, 0.615, 20.1], [10.08, 4.382, 23.724], [1.084, 0.881, 19.088], [3.079, 4.383, 23.724], [3.519, 1.416, 15.208], [7.896, 7.434, 13.253], [0.46, 9.656, 16.177], [9.578, 3.281, 11.001], [9.19, 0.38, 14.816], [8.294, 5.3, 15.423], [8.694, 8.133, 18.992], [4.149, 8.188, 13.874], [6.489, 2.811, 16.671], [6.622, 6.088, 20.017], [4.326, 3.812, 15.258], [1.593, 1.207, 13.372], [9.248, 3.722, 15.621], [9.974, 2.268, 13.63], [0.764, 9.373, 18.818], [8.997, 6.501, 14.307], [2.879, 5.714, 16.126]]}, "structure_after_r2SCAN": {"cell_angstrom": [10.5, 10.5, 29.0], "elements": "O Si O O O O Si O O O Si O O Si O O Si Si Si O O Si O O O Si Si O Si O O O Si O O Si Si O O Si O Si O Si O O O O Si Si O O Si O O Si O O Si O O O O O O O Si O O O Si O O O Hf O O O O O Hf O O Hf O O Hf O O O Hf O O O Hf O O O Hf O Hf O O O O O O O O O O O Hf O O Hf Hf Hf O O Hf O O Hf Hf Hf Hf Hf Hf Hf O O O Hf Hf Hf O O O O O O Hf O Sr Ga Sr O O Ga O Sr Sr O O O O Sr O O Sr", "tags": "01001000101100110111010010110011010010011000100000010010000101110110111111221222111211221221211221211122211212222211212222212122211111112111121211111111111111111", "positions_angstrom": [[7.891, 5.193, 6.414], [9.27, 1.746, 10.377], [6.822, 0.282, 8.144], [1.609, 0.13, 8.095], [9.504, 0.554, 11.43], [0.536, 1.276, 5.973], [8.693, 3.921, 7.078], [8.406, 7.182, 8.116], [3.279, 9.706, 11.994], [0.491, 7.145, 8.008], [9.996, 4.46, 9.863], [7.747, 1.773, 9.952], [2.058, 3.404, 5.464], [9.74, 7.282, 9.054], [9.846, 6.048, 10.126], [7.0, 8.721, 9.906], [4.563, 2.6, 8.353], [1.955, 9.924, 12.986], [3.53, 5.101, 12.093], [7.135, 4.095, 14.248], [5.439, 8.671, 7.848], [9.787, 9.395, 11.459], [3.94, 5.146, 5.326], [1.858, 6.798, 5.735], [3.78, 2.916, 9.727], [4.308, 0.776, 6.024], [5.577, 4.512, 14.093], [2.97, 6.075, 13.2], [6.03, 9.64, 8.998], [7.02, 7.79, 5.941], [5.158, 8.065, 11.496], [4.839, 10.19, 9.945], [7.302, 1.797, 8.41], [9.776, 8.636, 9.994], [4.41, 7.724, 5.58], [0.564, 7.515, 6.412], [6.358, 7.364, 10.58], [9.622, 7.086, 5.784], [4.414, 2.258, 5.276], [2.355, 3.296, 10.438], [0.771, 9.325, 12.037], [1.221, 1.483, 8.897], [6.127, 2.892, 8.451], [3.434, 6.524, 6.062], [5.043, 4.624, 12.521], [3.928, 3.719, 7.398], [5.436, 10.142, 5.667], [4.317, 1.161, 7.616], [8.194, 6.815, 6.535], [3.628, 3.622, 5.81], [8.135, 2.38, 7.126], [2.243, 9.009, 14.26], [0.884, 2.815, 6.394], [3.536, 6.479, 7.672], [10.094, 1.435, 9.031], [1.424, 10.497, 6.473], [8.848, 4.271, 8.639], [2.868, 0.084, 5.736], [5.616, 8.594, 6.231], [1.116, 4.227, 9.813], [0.703, 9.109, 6.154], [7.351, 6.519, 11.459], [2.588, 3.736, 11.962], [3.28, 8.055, 9.738], [10.112, 3.799, 6.305], [1.725, 1.757, 10.391], [3.908, 6.602, 9.267], [1.507, 2.741, 7.91], [5.538, 6.54, 9.441], [8.677, 8.852, 12.499], [4.032, 9.044, 10.774], [3.427, 5.564, 10.458], [1.832, 6.105, 17.644], [6.335, 8.202, 18.319], [10.439, 0.022, 21.746], [8.692, 9.405, 21.459], [1.509, 3.705, 16.772], [6.94, 9.083, 23.27], [8.69, 6.682, 21.266], [8.687, 1.432, 21.259], [8.474, 1.962, 19.283], [3.484, 3.0, 18.708], [4.92, 8.578, 16.068], [5.189, 7.936, 22.848], [0.632, 2.528, 18.948], [6.403, 0.601, 14.583], [1.688, 7.938, 22.851], [1.688, 4.159, 21.461], [7.002, 7.902, 14.229], [5.188, 9.406, 21.456], [8.688, 2.683, 22.845], [6.679, 2.762, 19.056], [8.689, 4.157, 21.459], [0.701, 0.872, 16.912], [8.16, 9.422, 18.365], [3.44, 1.391, 23.215], [3.443, 6.642, 23.224], [10.094, 0.156, 19.587], [6.939, 5.271, 21.75], [3.694, 8.004, 19.0], [6.438, 7.244, 16.247], [5.184, 5.955, 17.289], [5.186, 4.158, 21.46], [6.936, 6.643, 23.218], [6.938, 1.391, 23.213], [8.976, 3.701, 18.146], [5.424, 5.993, 14.769], [5.185, 6.683, 21.264], [2.828, -0.288, 16.976], [5.186, 1.432, 21.259], [10.435, 1.39, 23.218], [1.688, 9.407, 21.458], [3.438, 0.022, 21.744], [1.685, 6.685, 21.269], [3.353, 5.5, 19.662], [10.35, 2.623, 16.976], [8.69, 7.935, 22.85], [8.755, 5.757, 18.688], [3.437, 9.084, 23.271], [1.685, 1.434, 21.261], [5.187, 2.683, 22.845], [10.44, 9.082, 23.274], [10.436, 6.64, 23.227], [1.797, 7.254, 19.198], [10.438, 5.273, 21.753], [1.862, 4.176, 18.725], [1.687, 2.685, 22.847], [6.94, 0.02, 21.743], [3.437, 5.273, 21.752], [7.817, 9.822, 14.518], [8.587, 1.033, 17.547], [8.095, 5.891, 16.627], [5.28, 0.858, 17.476], [5.164, 6.554, 19.126], [4.408, 9.523, 17.786], [4.951, 1.835, 19.197], [6.938, 3.831, 23.273], [10.662, 5.443, 19.569], [7.914, 9.017, 16.388], [3.507, 0.231, 19.543], [7.117, 0.163, 19.629], [10.438, 3.83, 23.275], [1.468, 0.451, 18.726], [3.437, 3.831, 23.275], [3.822, 1.105, 15.129], [8.143, 7.09, 12.995], [0.623, 9.184, 16.002], [9.603, 3.251, 10.971], [9.546, 0.17, 14.526], [8.6, 4.961, 15.044], [9.122, 7.711, 18.544], [4.367, 7.974, 13.79], [6.877, 2.398, 16.215], [6.978, 5.605, 19.586], [4.679, 3.448, 14.944], [1.917, 0.959, 13.418], [9.472, 3.36, 15.315], [10.367, 2.104, 13.425], [1.157, 8.936, 18.492], [9.344, 6.091, 13.852], [3.152, 5.308, 15.773]]}, "run_times": ["melt and quench of 2 cells with the learned potential PET-MAD, 64 runs (161 atoms): 2,079 to 7,228 s each on 4 vCPUs (AMD EPYC, Intel Xeon).", "r²SCAN relaxation, 128 runs (161 atoms): 100 to 903 s each on 16 vCPUs (AMD EPYC, Intel Xeon).", "HSE06 single point, 4 runs (161 atoms): 386 to 603 s each on 16 vCPUs (AMD EPYC)."]}